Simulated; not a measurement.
{"formula": "NaTeF5", "space_group": "Pnma", "property": "electric field gradients and quadrupole couplings", "method": {"name": "r²SCAN", "program": "dft", "known_error": "In our tests on 74 crystals, 83 quadrupole couplings of various elements lay typically 10% from the measured ones, and within 25% four times in five, though small ones can be far off."}, "notes": ["The gradients are for atoms at rest. Vzz is the tensor's principal value of largest size. A coupling is the size of eQVzz/h, for the isotope's tabulated quadrupole moment Q (Stone, IAEA, INDC(NDS)-0833, 2021). A site's number counts its element's sites in the structure's order.", "Spin–orbit coupling is left out, which can move the gradients at and beside Te. In our tests it moved some heavy elements' by next to nothing, and Bi's in Bi₂Se₃ by over half.", "The remaining notes are on the crystal's structure and ground state.", "The gap of a halide in r²SCAN is typically 25 to 35% too narrow, by our tests.", "With spin–orbit coupling a gap in r²SCAN is usually too narrow, so it needn't be nearer the real one than the gap without."], "values": {"sites": {"Na": {"Vzz_1e21_V_per_m2": 0.92, "asymmetry": 0.27, "Vzz_axis": "at 80° to its shortest bond (to F)", "isotope": "23Na", "quadrupole_coupling_size_MHz": 2.31, "highest_NQR_line_MHz": 1.17}, "Te": {"Vzz_1e21_V_per_m2": -38.9, "asymmetry": 0.02}, "F1": {"Vzz_1e21_V_per_m2": 18.0, "asymmetry": 0.0}, "F2": {"Vzz_1e21_V_per_m2": 13.5, "asymmetry": 0.15}, "F3": {"Vzz_1e21_V_per_m2": 11.8, "asymmetry": 0.11}}}, "structure": {"cell": {"a": 10.177, "b": 5.88, "c": 7.123}, "sites": [["Na", "4c", 0.0022, 0.25, 0.1802], ["Te", "4c", 0.2355, 0.25, 0.6502], ["F", "4c", 0.1928, 0.25, 0.39], ["F", "8d", 0.0991, 0.0167, 0.645], ["F", "8d", 0.1351, 0.5236, 0.0486]], "relaxed_in": "r²SCAN", "starting_structure": "a measured one from the Crystallography Open Database"}, "ground_state": {"method": "r²SCAN", "program": "dft", "energy_above_hull_meV_per_atom": 0, "magnetic_order": "none"}, "run_times": {"this_property": ["r²SCAN single point with electric field gradients (28 atoms, 90 k-points): 9 s on 16 vCPUs (AMD EPYC)."]}}